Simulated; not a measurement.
{"material": "amorphous Al₇₁B₂₉ oxide", "nominal_atomic_percent": {"Al": 28.4, "B": 11.6, "O": 60.0}, "how_its_cells_were_made": "The learned potential PET-MAD-S 1.6 cooled 6 melts of about 100 atoms (starting temperature 3400 to 3700 K) at 93 to 100 K/ps, with its pressure corrected to DFT's, to 45% of their starting temperature, and then to 300 K in a few ps. VASP, in r²SCAN+rVV10 without spin, then relaxed each glass's atoms and volume at 0 K. Springs kept the hot anions from pairing. So fast a quench leaves more disorder than a real glass has, and the composition may really crystallise or unmix.", "cell": "Number 3 of 6. One cell's values scatter about the glass's.", "atoms_in_the_cell": {"Al": 28, "B": 12, "O": 60}, "structure": {"method": "A learned potential's quench, last relaxed in r²SCAN+rVV10 by our DFT code.", "cubic_cell_side_angstrom": 10.403, "positions_angstrom": {"Al": [[10.06, 8.25, 5.81], [4.29, 3.63, 1.13], [7.95, 0.27, 10.32], [5.6, 4.7, 6.23], [0.21, 7.42, 8.5], [3.43, 8.8, 3.05], [9.78, 6.4, 2.6], [3.98, 6.52, 1.84], [4.32, 9.53, 6.38], [4.98, 1.86, 5.39], [2.22, 2.44, 7.12], [0.3, 4.19, 8.53], [3.15, 1.11, 1.92], [7.19, 8.39, 8.51], [1.95, 2.05, 9.97], [8.85, 6.05, 10.03], [8.88, 1.89, 3.05], [7.06, 5.08, 1.36], [6.36, 2.9, 3.4], [2.1, 9.02, 0.4], [1.74, 4.14, 2.32], [9.51, 2.97, 0.52], [6.57, 1.03, 7.87], [5.98, 0.33, 2.55], [2.17, 0.17, 5.09], [1.89, 5.83, 6.71], [1.5, 10.08, 7.97], [9.06, 5.56, 6.29]], "B": [[1.72, 2.28, 4.34], [8.57, 4.65, 3.82], [3.04, 7.99, 8.2], [4.15, 3.86, 8.78], [8.1, 10.01, 4.25], [7.95, 3.65, 7.23], [0.75, 8.69, 3.65], [5.49, 1.15, 0.08], [9.66, 8.42, 0.54], [3.97, 6.46, 4.75], [7.64, 8.27, 6.02], [6.15, 6.93, 0.06]], "O": [[9.29, 4.04, 7.45], [8.11, 3.37, 3.86], [3.51, 2.34, 6.01], [7.35, 4.81, 6.71], [4.09, 8.13, 7.4], [2.14, 6.93, 8.14], [10.13, 7.76, 3.71], [5.67, 6.58, 1.32], [9.23, 7.19, 1.04], [1.52, 4.18, 7.26], [8.96, 9.52, 0.72], [0.64, 5.41, 2.11], [4.58, 4.34, 9.97], [8.71, 7.48, 8.79], [3.37, 4.93, 2.0], [2.71, 10.29, 6.76], [7.41, 2.45, 7.35], [0.56, 3.21, 9.93], [7.05, 5.94, 10.12], [5.88, 3.97, 2.05], [8.13, 5.56, 2.84], [4.66, 1.83, 0.97], [6.6, 8.34, 6.83], [1.21, 1.73, 5.53], [1.62, 8.98, 2.67], [0.48, 8.38, 10.23], [8.55, 1.82, 10.12], [10.13, 2.54, 2.08], [8.46, 7.19, 5.9], [9.5, 5.11, 4.66], [3.21, 7.91, 1.16], [4.25, 10.1, 2.24], [4.6, 4.38, 7.6], [5.97, 8.0, 9.71], [0.2, 6.54, 6.63], [5.14, 6.03, 5.22], [5.53, 1.45, 9.19], [1.31, 1.34, 8.37], [6.94, 9.69, 3.65], [9.1, 0.44, 3.93], [2.59, 9.05, 9.03], [5.16, 1.55, 3.67], [6.3, 0.18, 0.67], [8.4, 9.34, 5.5], [8.63, 4.49, 0.55], [7.53, 10.12, 8.64], [3.97, 7.16, 3.5], [3.14, 2.87, 8.78], [3.64, 9.49, 4.71], [0.23, 8.93, 7.46], [2.17, 0.43, 0.53], [1.72, 3.54, 3.96], [7.26, 1.65, 2.43], [2.52, 2.79, 1.28], [5.85, 3.37, 5.1], [10.4, 5.76, 9.21], [2.27, 1.2, 3.56], [5.53, 0.5, 6.48], [2.75, 6.28, 5.32], [0.9, 9.26, 4.91]]}}, "density": {"method": "The volume that VASP's r²SCAN+rVV10 gave after the learned potential's quench.", "known_error": "It was 4% from the measured density (root mean square) in 45 oxide glasses and dense films.", "g_per_cm3": 2.72}, "thermal_conductivity": {"method": "Calculated by the harmonic theory of Allen and Feldman, in r²SCAN+rVV10 without spin, by our plane-wave PAW DFT code. That relaxed the cell's atoms again at its volume, to 0.003 eV/Å, and found its force constants by perturbation theory, at 500 eV and Γ. They were interpolated to 4×4×4 wavevectors, with the long-ranged forces of the Born charges. A mode's diffusivity sums its couplings to the others by the heat flux, and we gave that sum's delta function a Gaussian's standard deviation of 1.6 meV, which is four spacings of the lower half of the modes. The modes have Bose–Einstein statistics, and the structure is frozen at every temperature. Anharmonicity, the long free paths of sound waves, any electrons' heat and a film's interfaces are left out.", "known_error": "It usually reads low, and it failed its check on films. For about 55 bulk oxide glasses at room temperature, it gave a median 0.8 of the measured value, and 0.65 to 1.1 for eight in ten. About a quarter of those were measured as diffusivities, which we multiplied by our own heat capacities. For 19 oxide and nitride films the median was 0.8 too, but that range was 0.5 to 1.6, and it predicted the changes between one laboratory's films no better than assuming none. In–Zn and In–Ga–Zn oxides read 0.45 to 0.75, and no oxide of Hf or Zr could be checked. Other temperatures are nearly unchecked, and the cold values can be much lower still, as Si₃N₄'s was at 100 K.", "at_300_k_w_per_m_k": 1.09, "along_x_y_and_z_at_300_k_w_per_m_k": [1.01, 1.15, 1.1], "by_temperature_w_per_m_k": {"100 K": 0.461, "150 K": 0.692, "200 K": 0.866, "250 K": 0.994, "300 K": 1.09, "400 K": 1.21, "500 K": 1.28, "600 K": 1.33}}, "dielectric_response": {"method": "Perturbation theory in r²SCAN+rVV10 by our DFT code, on a shifted 2×2×2 mesh, with the ions' part from the harmonic modes at Γ. One soft mode can dominate that part in a cell.", "known_error": "These weren't themselves checked against measurements. In 356 oxide cells both constants were a median 2% above those of a method in VASP, whose static constant erred by about 25% against measured oxides. That one was 1.6 to 1.8 times too high for five of nine films with much La or Zr, and only 0.4 to 0.6 of the four highest measured constants, those of Nb₂O₅, SrTa₂O₆, LaLuO₃ and a bismuth borate.", "electronic_dielectric_constant": 2.57, "static_dielectric_constant": 6.7, "mean_born_charges_e": {"Al": 2.76, "B": 2.11, "O": -1.71}}, "run_times": ["r²SCAN+rVV10 relaxation, perturbation theory with a field and Allen–Feldman sums in our DFT code (100 atoms): 271 s on 16 vCPUs (AMD EPYC)."]}